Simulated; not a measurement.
{"formula": "Ra2LuAsO6", "space_group": "Fm-3m", "property": "relaxed structure and formation energy", "method": {"name": "r²SCAN", "program": "dft", "known_error": "On oxides and halides in our tests, it missed measured formation enthalpies by 0.07 eV per atom and volumes by 1% on average."}, "notes": ["A learned potential took the relaxation's first steps, and DFT finished it. No distortion of lower symmetry was looked for, except any that an order of spins or orbitals brings, so the crystal may be unstable against one.", "The values with spin–orbit coupling rest on a further run, with no atom moved. All the others leave it out.", "The hull is built from a list of measured and predicted phases of these elements, in the same method. Most of those were relaxed by a learned potential and then loosely by DFT, which in a few left the potential's cell as it was.", "The formation energy is relative to bcc Ra, hcp Lu (ferromagnetic in r²SCAN, unlike the real metal; the moments lower that metal by about 25 meV per Lu atom), black As (not its usual form) and O₂ molecules.", "Our list of phases has no other structure of this formula, so none was compared.", "Nearly all the compounds of Ra from which the hull is built are copies of like elements' compounds, so a missing competing phase is likelier than usual.", "Radium has no stable isotope, so this crystal is radioactive.", "The gap in r²SCAN is typically 20 to 30% too narrow, by our tests."], "values": {"formation_energy_eV_per_atom": -2.72, "energy_above_hull_meV_per_atom": 110, "cohesive_energy_eV_per_atom": 5.44, "band_gap_eV": 3.39, "gap_is_direct": true, "least_direct_gap_eV": 3.39, "density_g_per_cm3": 9.46, "volume_Å3_per_atom": 14.01, "magnetic_order": "none", "formation_energy_with_spin_orbit_eV_per_atom": -2.717, "band_gap_with_spin_orbit_eV": 3.34, "least_direct_gap_with_spin_orbit_eV": 3.38, "dimensions_of_bonding": 3, "is_polar": false, "nearest_neighbours_Å": {"As–O": 1.89, "Lu–O": 2.24, "Ra–O": 2.92}, "neighbours": {"Ra": "12 O at 2.92 Å [RaO₁₂ cuboctahedron]", "Lu": "6 O at 2.24 Å [LuO₆ octahedron]", "As": "6 O at 1.89 Å [AsO₆ octahedron]", "O": "1 As at 1.89 Å, 1 Lu at 2.24 Å and 4 Ra at 2.92 Å"}, "shortest_distances_of_other_pairs_Å": {"Ra–Lu": 3.57}, "lowest_mixture_of_other_formulas": [{"formula": "Ra3(AsO4)2", "space_group": "R-3m", "share_of_atoms": 0.65, "formation_energy_eV_per_atom": -2.455, "structure_is_by_analogy": true}, {"formula": "Ra3Lu4O9", "space_group": "R-3", "share_of_atoms": 0.267, "formation_energy_eV_per_atom": -3.423, "structure_is_by_analogy": true}, {"formula": "Lu2O3", "space_group": "Ia-3", "share_of_atoms": 0.083, "formation_energy_eV_per_atom": -3.86, "structure_is_from": "the Materials Project"}], "energy_above_that_mixture_meV_per_atom": 110}, "structure": {"cell": {"a": 8.244}, "sites": [["Ra", "8c", 0.25, 0.25, 0.25], ["Lu", "4a", 0, 0, 0], ["As", "4b", 0.5, 0.5, 0.5], ["O", "24e", 0.2713, 0, 0]], "relaxed_in": "r²SCAN", "before_relaxation": {"source": "a guess, made by putting other elements into a known structure and scaling its cell", "space_group": "Fm-3m", "cell": {"a": 8.287}, "sites": [["Ra", "8c", 0.25, 0.25, 0.25], ["Lu", "4a", 0, 0, 0], ["As", "4b", 0.5, 0.5, 0.5], ["O", "24e", 0.2603, 0, 0]]}}, "notes_on_the_results": {"notes": ["Through its 12 O, Ra shares faces with 6 Ra, 4 Lu and 4 As, and corners with 12 Ra. Through its 6 O, Lu shares faces with 8 Ra, and corners with 6 As. Through its 6 O, As shares faces with 8 Ra, and corners with 6 Lu.", "No moments survive from a start with parallel spins.", "The band gap is direct, at Γ."]}, "run_times": {"relaxation_and_ground_state": ["The learned potential PET-MAD, first guess at the structure, which DFT may not use (10 atoms): 15 s on 4 vCPUs (Intel Xeon).", "r²SCAN single point, 3 runs (10 atoms): from 6 s (4×4×4 k-mesh) to 20 s (4×4×4 k-mesh, spin-polarised) on 4 vCPUs (Intel Xeon), summing to 39 s.", "r²SCAN relaxation (10 atoms, 4×4×4 k-mesh, 6 steps): 41 s on 4 vCPUs (Intel Xeon).", "r²SCAN single point with band energies, 2 runs (10 atoms, 4×4×4 k-mesh): 7 s (bands at 2 k-points) and 13 s (bands at 32 k-points) on 4 vCPUs (Intel Xeon).", "r²SCAN+SOC single point with band energies, 2 runs (10 atoms, 4×4×4 k-mesh): 57 s (bands at 7 k-points) and 3.1 min (with a search for the band edges over many further k-points) on 4 vCPUs (Intel Xeon).", "Together these used 24 vCPU-minutes."]}}